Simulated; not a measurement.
{"formula": "Mg6Ni16Si7", "space_group": "Fm-3m", "property": "Bader charges", "method": {"name": "r²SCAN, with Bader's analysis of the density", "program": "our DFT code", "known_error": "In our tests on over 100 crystals, our DFT code's and VASP's mean charges of an element differed by 0.01 e in the median, and by about 0.3 e at most, in perchlorates, where our DFT code's match a calculation with all the electrons."}, "notes": ["Sites are numbered by element in the order of the structure's list, and are given only where an element's atoms differ by 0.05 e or more.", "A Bader charge is not an oxidation state: in a salt it's usually smaller, and in an alloy it also counts how the atoms share the space.", "Our own script averages the atoms' charges, and gives any maximum of the density on a bond between two like atoms of a non-metal or metalloid to those atoms.", "Electrons between the atoms, as in an electride, count as an atom's unless the density has a maximum there."], "values": {"mean_charges_e": {"Mg": 1.6, "Ni": -0.63, "Si": 0.08}, "charges_of_unlike_sites_e": {"Ni1": -0.43, "Ni2": -0.84, "Si1": 0.38, "Si2": 0.03}, "mean_basin_volumes_Å3": {"Mg": 5.7, "Ni": 14.1, "Si": 13.1}}, "structure": {"cell": {"a": 11.206}, "sites": [["Mg", "24e", 0.2951, 0, 0], ["Ni", "32f", 0.118, 0.118, 0.118], ["Ni", "32f", 0.3314, 0.3314, 0.3314], ["Si", "4a", 0, 0, 0], ["Si", "24d", 0, 0.25, 0.25]], "relaxed_in": "r²SCAN", "starting_structure": "a calculated one from the Materials Project"}, "ground_state": {"method": "r²SCAN", "program": "our DFT code", "energy_above_hull_meV_per_atom": 0, "magnetic_order": "none"}, "run_times": {"this_property": ["Our DFT code, r²SCAN single point with Bader charges (29 atoms, 7×7×7 k-mesh): 30 s on 16 vCPUs (AMD EPYC)."]}}